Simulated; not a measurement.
{"formula": "BaNpO3", "space_group": "Pm-3m", "property": "effective masses", "method": {"name": "r²SCAN without spin–orbit coupling or phonons, as the bare bands' conductivity masses, averaged over each edge's carriers at 300 K", "program": "The DFT code and BoltzTraP2 26.3.1", "known_error": "We have no test on magnets or on f bands, whose masses depend strongly on the functional."}, "notes": ["The distance to the next band is the least at one k-point, among the states within 0.1 eV of the edge.", "The masses are averaged over magnetic domains.", "The moments are held in their order, which a real crystal may have lost at 300 K. Another order, even of nearly the same energy, can halve or double a heavy mass.", "In reality an actinide's 5f bands are much changed by spin–orbit coupling and by correlation, which are left out, so the figures for any edge that is made of them are only a rough guide.", "The remaining notes are on the crystal's structure and ground state.", "A real form can lie above another if it is made at high pressure or temperature. DFT can also misrank two forms, as r²SCAN puts rutile above anatase, and hcp Co above bcc.", "A partly filled 5f shell has several states in r²SCAN, and a calculation can end in one that is up to 0.1 eV per atom above the lowest, with another gap and another ranking of the magnetic orders.", "The ground state's moments on neptunium are the spins alone, without the orbital moments that spin–orbit coupling brings. The real moments on neptunium, and their order, may be quite different, or they may vanish.", "r²SCAN puts the filled 5f levels of neptunium too high and the empty ones too low, so the real gap may be much wider than r²SCAN's, as it was by 1.5 to 2 eV in our tests of three dioxides.", "With spin–orbit coupling a gap in r²SCAN is usually too narrow, so it needn't be nearer the real one than the gap without.", "r²SCAN can choose the wrong magnetic order, or give one to a crystal that really has none."], "caution": "Some of these results are doubtful; see the notes after them.", "structure": {"cell": {"a": 4.434}, "sites": [["Ba", "1a", 0, 0, 0], ["Np", "1b", 0.5, 0.5, 0.5], ["O", "3c", 0, 0.5, 0.5]], "relaxed_in": "r²SCAN", "starting_structure": "a calculated one from the Materials Project"}, "values": {"electron_mass_mₑ": 1.6, "electron_density_of_states_mass_mₑ": 2.4, "effective_density_of_conduction_states_at_300_K_per_cm3": 9.5e+19, "distance_to_the_next_conduction_band_of_its_spin_eV": 0.0, "hole_mass_mₑ": 2.2, "hole_density_of_states_mass_mₑ": 3.2, "effective_density_of_valence_states_at_300_K_per_cm3": 1.5e+20, "distance_to_the_next_valence_band_of_its_spin_eV": 0.15}, "ground_state": {"method": "r²SCAN", "program": "dft", "energy_above_hull_meV_per_atom": 44, "magnetic_order": "antiferromagnetic", "kind_of_order_is_decided_in_this_method": false}, "notes_on_the_results": {"notes": ["Two bands of one spin meet at the conduction bottom.", "The gap of these bands, 1.06 eV, is well under HSE06's, 2.93, so their edges may be other states than the real ones, or have other shapes.", "The magnetic cell is twice as large as the crystal's primitive cell. That folds the bands, so the next band can be the same one, brought from another wavevector.", "The remaining notes are on the crystal's structure and ground state.", "The crystal lies 44 meV per atom above another structure of this formula, one built by analogy with a form of BaPuO₃, in space group Pnma.", "The magnetic order is undecided, since the states that were compared may fill their orbitals differently.", "Against the structure on which the magnetic orders were first compared, the lowest one's relaxation strains the crystal by up to 1.7%."]}, "run_times": {"this_property": ["r²SCAN single point with band energies, 5 runs (10 atoms, 216 k-points, spin-polarised): from 64 s (bands at 86 k-points) to 90 s (bands at 320 k-points) on 16 vCPUs (AMD EPYC), summing to 6.4 min.", "BoltzTraP2, band interpolation and Boltzmann transport (10 atoms, 14 bands, 606 irreducible k-points): 16 s on 4 vCPUs (AMD EPYC).", "Together these used 1.7 vCPU-hours."]}}